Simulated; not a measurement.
{"material": "amorphous La₀.₇Zn₀.₃O₁.₁₆N₀.₁₃ on GaN", "family": "amorphous insulators on GaN and silicon carbide", "design": {"channel": "GaN", "host": "La", "guest": "Zn", "share": 0.3, "nitrogen": 0.1}, "what": "one periodic stack of amorphous La₀.₇Zn₀.₃O₁.₁₆N₀.₁₃ and GaN(0001), with two interfaces", "formula": "Ga120La33Zn14H18N127O62", "method": "Quenched from the melt with the learned potential PET-MAD, and partly relaxed in r²SCAN with the channel's inner planes held. The barriers use this stack's line-up, HSE06 edges for the channel, and dielectric-dependent PBE0 edges for the vibrating glass. The channel is two mirrored halves, whose backs are capped with hydrogen and face each other across a gap.", "check_against_measurements": {"summary": "Barriers for holes were compared with 18 photoemission values from three groups, mostly of simple oxides on GaN. A change of insulator within one group's values was 0.63 eV off, against 1.03 eV for predicting no change, but among the metal oxides alone it was hardly better than predicting no change. Barriers for electrons failed the same check (1.6 eV off, no better than no change), and oxynitrides, the interface's own dipole and the other properties are unchecked.", "properties": {"barrier for holes": {"bar": "missed, with an error in a change of 0.63 eV, where 0.5 was allowed and predicting no change gives 1.03", "least_change_taken_as_resolved": "0.65 eV"}}, "failed": {"barrier for electrons": "an error in a change of 1.63 eV, against a bar of 0.50 and 1.60 for predicting no change"}}, "known_limit": "Against 12 measured cases on GaN and SiC, ten of this method's conduction edges were within about 0.8 eV, as often high as low. MgO's was about 3 eV too low, and that of an oxide of Al and Ti 1.5 eV too high. So a change in the barrier for electrons between insulators was no better than predicting none.", "caveats": ["By our own rule, a cell is partly crystallised if its cations' strongest Bragg peak is over half a perfect crystal's. Glassy ones have 0.15 to 0.4 of it, and some lie between.", "The hybrid's gaps of these glasses can miss those of real films by about 2 eV either way. Silica's is 9.9 eV against a measured 8.9 (Afanas'ev and Stesmans, 2000), and MgO's barriers on GaN are 2.3 eV for holes and 0.1 for electrons, against a measured 1.2 and 2.8 (Supardan and colleagues, 2019)."], "against_photoemission": "This very pair wasn't compared. In the check's La₂O₃ on GaN, the barrier for holes is 0.97 eV below one group's measured value. Nitrogen moves the valence edge, and this design may miss by another amount.", "quench_ps": 14.1, "partly_crystallised": false, "strongest_bragg_peak_of_the_cations": 0.265, "barriers_ev": {"electrons": 1.299, "holes": -0.647}, "r2scan_gap_at_one_k_point_ev": 0.998, "largest_force_left_ev_angstrom": 0.55, "structure_from_learned_potential": {"lattice_angstrom": [[9.567, 5.524, 0.0], [-9.567, 5.524, 0.0], [0.0, 0.0, 48.397]], "sites_fractional": [["Ga", 0.9918, 0.4878, 0.5788], ["Ga", 0.1717, 0.8323, 0.5828], ["Ga", 0.0045, 0.001, 0.5727], ["Ga", 0.1692, 0.3341, 0.5844], ["Ga", 0.3345, 0.6647, 0.5728], ["Ga", 0.3365, 0.164, 0.5832], ["Ga", 0.5049, 0.5001, 0.5813], ["Ga", 0.669, 0.8307, 0.5825], ["Ga", 0.5047, 0.0012, 0.5797], ["Ga", 0.6653, 0.3352, 0.5802], ["Ga", 0.8355, 0.6639, 0.5821], ["Ga", 0.8392, 0.1681, 0.5695], ["N", 0.1636, 0.6618, 0.5676], ["N", 0.3349, 0.9977, 0.5674], ["N", 0.1712, 0.1694, 0.5677], ["N", 0.3352, 0.4975, 0.5672], ["N", 0.5034, 0.8326, 0.5668], ["N", 0.4973, 0.3299, 0.5669], ["N", 0.6711, 0.6678, 0.5675], ["N", 0.8346, 0.997, 0.5657], ["N", 0.6712, 0.1691, 0.5657], ["N", 0.8324, 0.4994, 0.566], ["N", 0.0042, 0.8324, 0.5677], ["N", 0.0096, 0.3316, 0.5646], ["Ga", 0.165, 0.6667, 0.5258], ["Ga", 0.3328, 0.0003, 0.5269], ["Ga", 0.1702, 0.1699, 0.5263], ["Ga", 0.334, 0.4976, 0.526], ["Ga", 0.5022, 0.8349, 0.5256], ["Ga", 0.4992, 0.3327, 0.5267], ["Ga", 0.6671, 0.6661, 0.527], ["Ga", 0.8321, 0.997, 0.5242], ["Ga", 0.6646, 0.1678, 0.5249], ["Ga", 0.8322, 0.4998, 0.5261], ["Ga", 0.0001, 0.8304, 0.526], ["Ga", 0.0044, 0.336, 0.5246], ["N", 0.0, 0.5, 0.5128], ["N", 0.1667, 0.8333, 0.5128], ["N", 0.0, 0.0, 0.5128], ["N", 0.1667, 0.3333, 0.5128], ["N", 0.3333, 0.6667, 0.5128], ["N", 0.3333, 0.1667, 0.5128], ["N", 0.5, 0.5, 0.5128], ["N", 0.6667, 0.8333, 0.5128], ["N", 0.5, 0.0, 0.5128], ["N", 0.6667, 0.3333, 0.5128], ["N", 0.8333, 0.6667, 0.5128], ["N", 0.8333, 0.1667, 0.5128], ["Ga", 0.0, 0.5, 0.4724], ["Ga", 0.1667, 0.8333, 0.4724], ["Ga", 0.0, 0.0, 0.4724], ["Ga", 0.1667, 0.3333, 0.4724], ["Ga", 0.3333, 0.6667, 0.4724], ["Ga", 0.3333, 0.1667, 0.4724], ["Ga", 0.5, 0.5, 0.4724], ["Ga", 0.6667, 0.8333, 0.4724], ["Ga", 0.5, 0.0, 0.4724], ["Ga", 0.6667, 0.3333, 0.4724], ["Ga", 0.8333, 0.6667, 0.4724], ["Ga", 0.8333, 0.1667, 0.4724], ["N", 0.1667, 0.6667, 0.4592], ["N", 0.3333, 1.0, 0.4592], ["N", 0.1667, 0.1667, 0.4592], ["N", 0.3333, 0.5, 0.4592], ["N", 0.5, 0.8333, 0.4592], ["N", 0.5, 0.3333, 0.4592], ["N", 0.6667, 0.6667, 0.4592], ["N", 0.8333, 1.0, 0.4592], ["N", 0.6667, 0.1667, 0.4592], ["N", 0.8333, 0.5, 0.4592], ["N", 0.0, 0.8333, 0.4592], ["N", 1.0, 0.3333, 0.4592], ["Ga", 0.1667, 0.6667, 0.4187], ["Ga", 0.3333, 1.0, 0.4187], ["Ga", 0.1667, 0.1667, 0.4187], ["Ga", 0.3333, 0.5, 0.4187], ["Ga", 0.5, 0.8333, 0.4187], ["Ga", 0.5, 0.3333, 0.4187], ["Ga", 0.6667, 0.6667, 0.4187], ["Ga", 0.8333, 1.0, 0.4187], ["Ga", 0.6667, 0.1667, 0.4187], ["Ga", 0.8333, 0.5, 0.4187], ["Ga", 0.0, 0.8333, 0.4187], ["Ga", 1.0, 0.3333, 0.4187], ["N", 0.0, 0.5, 0.4055], ["N", 0.1667, 0.8333, 0.4055], ["N", 0.0, 0.0, 0.4055], ["N", 0.1667, 0.3333, 0.4055], ["N", 0.3333, 0.6667, 0.4055], ["N", 0.3333, 0.1667, 0.4055], ["N", 0.5, 0.5, 0.4055], ["N", 0.6667, 0.8333, 0.4055], ["N", 0.5, 0.0, 0.4055], ["N", 0.6667, 0.3333, 0.4055], ["N", 0.8333, 0.6667, 0.4055], ["N", 0.8333, 0.1667, 0.4055], ["Ga", 0.0, 0.5, 0.3651], ["Ga", 0.1667, 0.8333, 0.3651], ["Ga", 0.0, 0.0, 0.3651], ["Ga", 0.1667, 0.3333, 0.3651], ["Ga", 0.3333, 0.6667, 0.3651], ["Ga", 0.3333, 0.1667, 0.3651], ["Ga", 0.5, 0.5, 0.3651], ["Ga", 0.6667, 0.8333, 0.3651], ["Ga", 0.5, 0.0, 0.3651], ["Ga", 0.6667, 0.3333, 0.3651], ["Ga", 0.8333, 0.6667, 0.3651], ["Ga", 0.8333, 0.1667, 0.3651], ["N", 0.1667, 0.6667, 0.3519], ["N", 0.3333, 1.0, 0.3519], ["N", 0.1667, 0.1667, 0.3519], ["N", 0.3333, 0.5, 0.3519], ["N", 0.5, 0.8333, 0.3519], ["N", 0.5, 0.3333, 0.3519], ["N", 0.6667, 0.6667, 0.3519], ["N", 0.8333, 1.0, 0.3519], ["N", 0.6667, 0.1667, 0.3519], ["N", 0.8333, 0.5, 0.3519], ["N", 0.0, 0.8333, 0.3519], ["N", 1.0, 0.3333, 0.3519], ["H", 0.3333, 1.0, 0.3308], ["H", 0.1667, 0.1667, 0.3308], ["H", 0.3333, 0.5, 0.3308], ["H", 0.5, 0.8333, 0.3308], ["H", 0.6667, 0.6667, 0.3308], ["H", 0.6667, 0.1667, 0.3308], ["H", 0.8333, 0.5, 0.3308], ["H", 0.0, 0.8333, 0.3308], ["H", 1.0, 0.3333, 0.3308], ["Ga", 0.0046, 0.4965, 0.9999], ["Ga", 0.1685, 0.837, 0.0093], ["Ga", 0.0077, 0.0026, 0.9988], ["Ga", 0.1599, 0.3255, 0.999], ["Ga", 0.3337, 0.6606, 0.9983], ["Ga", 0.3421, 0.1724, 0.9974], ["Ga", 0.5024, 0.5009, 0.0061], ["Ga", 0.6771, 0.8381, 0.0008], ["Ga", 0.4882, 0.9853, 0.9956], ["Ga", 0.6698, 0.3344, 0.9989], ["Ga", 0.8455, 0.6616, 0.0005], ["Ga", 0.8212, 0.1673, 0.0006], ["N", 0.1704, 0.6678, 0.013], ["N", 0.3357, 0.0044, 0.0135], ["N", 0.1731, 0.167, 0.0127], ["N", 0.3305, 0.4939, 0.0129], ["N", 0.5016, 0.8268, 0.0122], ["N", 0.5059, 0.3363, 0.0137], ["N", 0.6752, 0.6662, 0.0123], ["N", 0.8416, 0.0073, 0.0131], ["N", 0.6508, 0.1595, 0.013], ["N", 0.8374, 0.494, 0.0138], ["N", 0.9995, 0.835, 0.0146], ["N", 0.9975, 0.3292, 0.0135], ["Ga", 0.167, 0.6644, 0.0545], ["Ga", 0.3374, 0.004, 0.0542], ["Ga", 0.1678, 0.1667, 0.0529], ["Ga", 0.3313, 0.4988, 0.0541], ["Ga", 0.5001, 0.8335, 0.0528], ["Ga", 0.5008, 0.3319, 0.0542], ["Ga", 0.6689, 0.6681, 0.0541], ["Ga", 0.8354, 0.0022, 0.0535], ["Ga", 0.664, 0.1655, 0.0531], ["Ga", 0.8334, 0.4982, 0.0538], ["Ga", 0.998, 0.8343, 0.0551], ["Ga", 0.9994, 0.3321, 0.0536], ["N", 0.0, 0.5, 0.0669], ["N", 0.1667, 0.8333, 0.0669], ["N", 0.0, 0.0, 0.0669], ["N", 0.1667, 0.3333, 0.0669], ["N", 0.3333, 0.6667, 0.0669], ["N", 0.3333, 0.1667, 0.0669], ["N", 0.5, 0.5, 0.0669], ["N", 0.6667, 0.8333, 0.0669], ["N", 0.5, 0.0, 0.0669], ["N", 0.6667, 0.3333, 0.0669], ["N", 0.8333, 0.6667, 0.0669], ["N", 0.8333, 0.1667, 0.0669], ["Ga", 0.0, 0.5, 0.1073], ["Ga", 0.1667, 0.8333, 0.1073], ["Ga", 0.0, 0.0, 0.1073], ["Ga", 0.1667, 0.3333, 0.1073], ["Ga", 0.3333, 0.6667, 0.1073], ["Ga", 0.3333, 0.1667, 0.1073], ["Ga", 0.5, 0.5, 0.1073], ["Ga", 0.6667, 0.8333, 0.1073], ["Ga", 0.5, 0.0, 0.1073], ["Ga", 0.6667, 0.3333, 0.1073], ["Ga", 0.8333, 0.6667, 0.1073], ["Ga", 0.8333, 0.1667, 0.1073], ["N", 0.1667, 0.6667, 0.1206], ["N", 0.3333, 1.0, 0.1206], ["N", 0.1667, 0.1667, 0.1206], ["N", 0.3333, 0.5, 0.1206], ["N", 0.5, 0.8333, 0.1206], ["N", 0.5, 0.3333, 0.1206], ["N", 0.6667, 0.6667, 0.1206], ["N", 0.8333, 1.0, 0.1206], ["N", 0.6667, 0.1667, 0.1206], ["N", 0.8333, 0.5, 0.1206], ["N", 0.0, 0.8333, 0.1206], ["N", 1.0, 0.3333, 0.1206], ["Ga", 0.1667, 0.6667, 0.161], ["Ga", 0.3333, 1.0, 0.161], ["Ga", 0.1667, 0.1667, 0.161], ["Ga", 0.3333, 0.5, 0.161], ["Ga", 0.5, 0.8333, 0.161], ["Ga", 0.5, 0.3333, 0.161], ["Ga", 0.6667, 0.6667, 0.161], ["Ga", 0.8333, 1.0, 0.161], ["Ga", 0.6667, 0.1667, 0.161], ["Ga", 0.8333, 0.5, 0.161], ["Ga", 0.0, 0.8333, 0.161], ["Ga", 1.0, 0.3333, 0.161], ["N", 0.0, 0.5, 0.1742], ["N", 0.1667, 0.8333, 0.1742], ["N", 0.0, 0.0, 0.1742], ["N", 0.1667, 0.3333, 0.1742], ["N", 0.3333, 0.6667, 0.1742], ["N", 0.3333, 0.1667, 0.1742], ["N", 0.5, 0.5, 0.1742], ["N", 0.6667, 0.8333, 0.1742], ["N", 0.5, 0.0, 0.1742], ["N", 0.6667, 0.3333, 0.1742], ["N", 0.8333, 0.6667, 0.1742], ["N", 0.8333, 0.1667, 0.1742], ["Ga", 0.0, 0.5, 0.2147], ["Ga", 0.1667, 0.8333, 0.2147], ["Ga", 0.0, 0.0, 0.2147], ["Ga", 0.1667, 0.3333, 0.2147], ["Ga", 0.3333, 0.6667, 0.2147], ["Ga", 0.3333, 0.1667, 0.2147], ["Ga", 0.5, 0.5, 0.2147], ["Ga", 0.6667, 0.8333, 0.2147], ["Ga", 0.5, 0.0, 0.2147], ["Ga", 0.6667, 0.3333, 0.2147], ["Ga", 0.8333, 0.6667, 0.2147], ["Ga", 0.8333, 0.1667, 0.2147], ["N", 0.1667, 0.6667, 0.2279], ["N", 0.3333, 1.0, 0.2279], ["N", 0.1667, 0.1667, 0.2279], ["N", 0.3333, 0.5, 0.2279], ["N", 0.5, 0.8333, 0.2279], ["N", 0.5, 0.3333, 0.2279], ["N", 0.6667, 0.6667, 0.2279], ["N", 0.8333, 1.0, 0.2279], ["N", 0.6667, 0.1667, 0.2279], ["N", 0.8333, 0.5, 0.2279], ["N", 0.0, 0.8333, 0.2279], ["N", 1.0, 0.3333, 0.2279], ["H", 0.3333, 1.0, 0.249], ["H", 0.1667, 0.1667, 0.249], ["H", 0.3333, 0.5, 0.249], ["H", 0.5, 0.8333, 0.249], ["H", 0.6667, 0.6667, 0.249], ["H", 0.6667, 0.1667, 0.249], ["H", 0.8333, 0.5, 0.249], ["H", 0.0, 0.8333, 0.249], ["H", 1.0, 0.3333, 0.249], ["O", 0.4859, 0.036, 0.8179], ["La", 0.229, 0.0206, 0.7307], ["La", 0.6113, 0.7273, 0.7529], ["Zn", 0.3419, 0.3329, 0.8771], ["La", 0.6464, 0.3531, 0.7571], ["O", 0.949, 0.0306, 0.6557], ["O", 0.4295, 0.513, 0.7996], ["O", 0.827, 0.0492, 0.8506], ["Zn", 0.9807, 0.2429, 0.8407], ["O", 0.419, 0.25, 0.7396], ["O", 0.6784, 0.4443, 0.7095], ["La", 0.9324, 0.4361, 0.8015], ["Zn", 0.4975, 0.3905, 0.9448], ["O", 0.0154, 0.4389, 0.848], ["La", 0.9114, 0.3801, 0.7098], ["La", 0.9796, 0.6657, 0.8687], ["La", 0.765, 0.2141, 0.6357], ["O", 0.9476, 0.5606, 0.7507], ["O", 0.8714, 0.861, 0.743], ["Zn", 0.8879, 0.3744, 0.8818], ["O", 0.2302, 0.8571, 0.8625], ["O", 0.0283, 0.9991, 0.9604], ["O", 0.7152, 0.8568, 0.964], ["O", 0.3044, 0.7035, 0.9073], ["N", 0.0825, 0.0366, 0.8], ["La", 0.0122, 0.8583, 0.6497], ["O", 0.8574, 0.6621, 0.6194], ["O", 0.7723, 0.1677, 0.9639], ["O", 0.4953, 0.2888, 0.9023], ["O", 0.7503, 0.8056, 0.8136], ["O", 0.8855, 0.2335, 0.9042], ["Zn", 0.6294, 0.4695, 0.8898], ["O", 0.6575, 0.3244, 0.6179], ["La", 0.8584, 0.6729, 0.7141], ["O", 0.9166, 0.6682, 0.9653], ["N", 0.3899, 0.3891, 0.6753], ["O", 0.6988, 0.5853, 0.7693], ["O", 0.5526, 0.0437, 0.887], ["Zn", 0.2061, 0.18, 0.9458], ["Zn", 0.2004, 0.1781, 0.824], ["La", 0.553, 0.2045, 0.8534], ["O", 0.0854, 0.3908, 0.7658], ["Zn", 0.2203, 0.7784, 0.6943], ["La", 0.8859, 0.0869, 0.9405], ["La", 0.7003, 0.7818, 0.8664], ["O", 0.7856, 0.7257, 0.6726], ["O", 0.5002, 0.5041, 0.8613], ["O", 0.1964, 0.2452, 0.9068], ["La", 0.1993, 0.6646, 0.755], ["O", 0.032, 0.4987, 0.9624], ["N", 0.4279, 0.9323, 0.9583], ["Zn", 0.8663, 0.4803, 0.945], ["La", 0.6596, 0.9828, 0.8117], ["O", 0.5372, 0.0235, 0.6163], ["O", 0.3222, 0.7431, 0.6637], ["La", 0.6789, 0.4996, 0.6488], ["N", 0.0328, 0.6938, 0.6831], ["N", 0.3786, 0.2034, 0.959], ["O", 0.681, 0.3712, 0.9602], ["O", 0.6973, 0.8633, 0.6185], ["La", 0.9181, 0.1222, 0.7545], ["Zn", 0.4763, 0.3493, 0.7038], ["La", 0.7171, 0.8956, 0.6635], ["La", 0.645, 0.5375, 0.8178], ["N", 0.7342, 0.9004, 0.9076], ["O", 0.8938, 0.1584, 0.7075], ["O", 0.9686, 0.8847, 0.8605], ["O", 0.6096, 0.0622, 0.6717], ["O", 0.594, 0.7976, 0.7076], ["O", 0.1946, 0.0246, 0.6832], ["Zn", 0.3439, 0.3333, 0.6356], ["La", 0.5558, 0.1488, 0.9351], ["O", 0.1846, 0.3144, 0.8453], ["O", 0.1315, 0.4462, 0.6872], ["O", 0.1786, 0.8213, 0.6206], ["O", 0.3712, 0.5725, 0.7386], ["O", 0.7492, 0.4122, 0.866], ["Zn", 0.9359, 0.9694, 0.8282], ["La", 0.1454, 0.4445, 0.9256], ["O", 0.1254, 0.2932, 0.9613], ["O", 0.134, 0.1775, 0.733], ["O", 0.0699, 0.834, 0.914], ["O", 0.2298, 0.6735, 0.8031], ["La", 0.5125, 0.7687, 0.9359], ["O", 0.8416, 0.39, 0.6659], ["La", 0.0875, 0.5676, 0.6479], ["O", 0.9152, 0.637, 0.8199], ["La", 0.9378, 0.788, 0.7825], ["O", 0.6623, 0.9458, 0.7643], ["O", 0.1836, 0.3462, 0.6216], ["O", 0.8684, 0.1991, 0.8039], ["La", 0.181, 0.7573, 0.9422], ["O", 0.5704, 0.5775, 0.9365], ["La", 0.1613, 0.0208, 0.8857], ["La", 0.3786, 0.5931, 0.6894], ["Zn", 0.7406, 0.0558, 0.8868], ["O", 0.1654, 0.853, 0.7692], ["La", 0.1111, 0.2057, 0.6836], ["O", 0.6712, 0.3526, 0.806], ["O", 0.328, 0.169, 0.8508], ["O", 0.49, 0.7853, 0.8499], ["O", 0.7807, 0.6526, 0.8907], ["La", 0.2789, 0.3679, 0.7621], ["La", 0.3135, 0.5626, 0.834], ["La", 0.5866, 0.0068, 0.7188], ["O", 0.7421, 0.2259, 0.743], ["La", 0.3828, 0.9952, 0.6481], ["O", 0.9563, 0.4184, 0.6135], ["La", 0.2568, 0.8992, 0.8149], ["La", 0.8278, 0.7588, 0.934], ["N", 0.3403, 0.8746, 0.7236], ["Zn", 0.3934, 0.845, 0.8766], ["O", 0.9805, 0.5299, 0.9104], ["O", 0.3097, 0.618, 0.9612], ["O", 0.3228, 0.1522, 0.621], ["O", 0.5121, 0.4963, 0.6187]]}, "structure_after_r2scan": {"lattice_angstrom": [[9.567, 5.524, 0.0], [-9.567, 5.524, 0.0], [0.0, 0.0, 48.397]], "sites_fractional": [["Ga", 0.9902, 0.4861, 0.5793], ["Ga", 0.1691, 0.8343, 0.5827], ["Ga", 0.0029, 0.0013, 0.5731], ["Ga", 0.1671, 0.3321, 0.5837], ["Ga", 0.3332, 0.664, 0.5736], ["Ga", 0.3353, 0.1653, 0.583], ["Ga", 0.5028, 0.4985, 0.5812], ["Ga", 0.6654, 0.826, 0.582], ["Ga", 0.505, 0.0004, 0.5807], ["Ga", 0.6636, 0.3352, 0.5809], ["Ga", 0.8344, 0.6626, 0.5825], ["Ga", 0.8379, 0.1694, 0.5716], ["N", 0.1623, 0.662, 0.568], ["N", 0.3356, 0.9981, 0.5676], ["N", 0.17, 0.1681, 0.5669], ["N", 0.3338, 0.4974, 0.5669], ["N", 0.5017, 0.8318, 0.5666], ["N", 0.4965, 0.3296, 0.5665], ["N", 0.6702, 0.6649, 0.567], ["N", 0.8322, 0.9973, 0.5662], ["N", 0.6698, 0.169, 0.566], ["N", 0.8315, 0.4984, 0.5661], ["N", 0.0015, 0.8323, 0.5673], ["N", 0.0076, 0.331, 0.5645], ["Ga", 0.1647, 0.6665, 0.5264], ["Ga", 0.3333, 0.0005, 0.5274], ["Ga", 0.17, 0.1696, 0.5264], ["Ga", 0.3339, 0.4978, 0.5263], ["Ga", 0.5016, 0.8348, 0.526], ["Ga", 0.4993, 0.3327, 0.5269], ["Ga", 0.6672, 0.6655, 0.5272], ["Ga", 0.8318, 0.9978, 0.5249], ["Ga", 0.6649, 0.1679, 0.5256], ["Ga", 0.8319, 0.4997, 0.5266], ["Ga", 0.9997, 0.8305, 0.5263], ["Ga", 0.0036, 0.3353, 0.525], ["N", 0.0, 0.5, 0.5128], ["N", 0.1667, 0.8333, 0.5128], ["N", 0.0, 0.0, 0.5128], ["N", 0.1667, 0.3333, 0.5128], ["N", 0.3333, 0.6667, 0.5128], ["N", 0.3333, 0.1667, 0.5128], ["N", 0.5, 0.5, 0.5128], ["N", 0.6667, 0.8333, 0.5128], ["N", 0.5, 0.0, 0.5128], ["N", 0.6667, 0.3333, 0.5128], ["N", 0.8333, 0.6667, 0.5128], ["N", 0.8333, 0.1667, 0.5128], ["Ga", 0.0, 0.5, 0.4724], ["Ga", 0.1667, 0.8333, 0.4724], ["Ga", 0.0, 0.0, 0.4724], ["Ga", 0.1667, 0.3333, 0.4724], ["Ga", 0.3333, 0.6667, 0.4724], ["Ga", 0.3333, 0.1667, 0.4724], ["Ga", 0.5, 0.5, 0.4724], ["Ga", 0.6667, 0.8333, 0.4724], ["Ga", 0.5, 0.0, 0.4724], ["Ga", 0.6667, 0.3333, 0.4724], ["Ga", 0.8333, 0.6667, 0.4724], ["Ga", 0.8333, 0.1667, 0.4724], ["N", 0.1667, 0.6667, 0.4592], ["N", 0.3333, 1.0, 0.4592], ["N", 0.1667, 0.1667, 0.4592], ["N", 0.3333, 0.5, 0.4592], ["N", 0.5, 0.8333, 0.4592], ["N", 0.5, 0.3333, 0.4592], ["N", 0.6667, 0.6667, 0.4592], ["N", 0.8333, 1.0, 0.4592], ["N", 0.6667, 0.1667, 0.4592], ["N", 0.8333, 0.5, 0.4592], ["N", 0.0, 0.8333, 0.4592], ["N", 1.0, 0.3333, 0.4592], ["Ga", 0.1667, 0.6667, 0.4187], ["Ga", 0.3333, 1.0, 0.4187], ["Ga", 0.1667, 0.1667, 0.4187], ["Ga", 0.3333, 0.5, 0.4187], ["Ga", 0.5, 0.8333, 0.4187], ["Ga", 0.5, 0.3333, 0.4187], ["Ga", 0.6667, 0.6667, 0.4187], ["Ga", 0.8333, 1.0, 0.4187], ["Ga", 0.6667, 0.1667, 0.4187], ["Ga", 0.8333, 0.5, 0.4187], ["Ga", 0.0, 0.8333, 0.4187], ["Ga", 1.0, 0.3333, 0.4187], ["N", 0.0, 0.5, 0.4055], ["N", 0.1667, 0.8333, 0.4055], ["N", 0.0, 0.0, 0.4055], ["N", 0.1667, 0.3333, 0.4055], ["N", 0.3333, 0.6667, 0.4055], ["N", 0.3333, 0.1667, 0.4055], ["N", 0.5, 0.5, 0.4055], ["N", 0.6667, 0.8333, 0.4055], ["N", 0.5, 0.0, 0.4055], ["N", 0.6667, 0.3333, 0.4055], ["N", 0.8333, 0.6667, 0.4055], ["N", 0.8333, 0.1667, 0.4055], ["Ga", 0.0, 0.5, 0.3651], ["Ga", 0.1667, 0.8333, 0.3651], ["Ga", 0.0, 0.0, 0.3651], ["Ga", 0.1667, 0.3333, 0.3651], ["Ga", 0.3333, 0.6667, 0.3651], ["Ga", 0.3333, 0.1667, 0.3651], ["Ga", 0.5, 0.5, 0.3651], ["Ga", 0.6667, 0.8333, 0.3651], ["Ga", 0.5, 0.0, 0.3651], ["Ga", 0.6667, 0.3333, 0.3651], ["Ga", 0.8333, 0.6667, 0.3651], ["Ga", 0.8333, 0.1667, 0.3651], ["N", 0.1667, 0.6667, 0.3519], ["N", 0.3333, 1.0, 0.3519], ["N", 0.1667, 0.1667, 0.3519], ["N", 0.3333, 0.5, 0.3519], ["N", 0.5, 0.8333, 0.3519], ["N", 0.5, 0.3333, 0.3519], ["N", 0.6667, 0.6667, 0.3519], ["N", 0.8333, 1.0, 0.3519], ["N", 0.6667, 0.1667, 0.3519], ["N", 0.8333, 0.5, 0.3519], ["N", 0.0, 0.8333, 0.3519], ["N", 1.0, 0.3333, 0.3519], ["H", 0.3333, 1.0, 0.3308], ["H", 0.1667, 0.1667, 0.3308], ["H", 0.3333, 0.5, 0.3308], ["H", 0.5, 0.8333, 0.3308], ["H", 0.6667, 0.6667, 0.3308], ["H", 0.6667, 0.1667, 0.3308], ["H", 0.8333, 0.5, 0.3308], ["H", 0.0, 0.8333, 0.3308], ["H", 1.0, 0.3333, 0.3308], ["Ga", 0.0026, 0.4976, 0.9999], ["Ga", 0.1689, 0.8388, 0.0091], ["Ga", 0.0051, 0.005, 0.9984], ["Ga", 0.1602, 0.328, 0.999], ["Ga", 0.3308, 0.6612, 0.9984], ["Ga", 0.3399, 0.1734, 0.9972], ["Ga", 0.5048, 0.5056, 0.0005], ["Ga", 0.6762, 0.8411, 0.0004], ["Ga", 0.4878, 0.988, 0.9953], ["Ga", 0.668, 0.3355, 0.9988], ["Ga", 0.8444, 0.6635, 0.0004], ["Ga", 0.8223, 0.1692, 0.0004], ["N", 0.1685, 0.6687, 0.0134], ["N", 0.3356, 0.006, 0.0137], ["N", 0.1709, 0.1679, 0.0128], ["N", 0.3329, 0.496, 0.0122], ["N", 0.4998, 0.8282, 0.0121], ["N", 0.5049, 0.3405, 0.0129], ["N", 0.6749, 0.669, 0.0119], ["N", 0.8402, 0.0088, 0.0134], ["N", 0.6518, 0.1616, 0.0129], ["N", 0.8362, 0.4959, 0.0138], ["N", 0.9998, 0.8372, 0.0143], ["N", 0.9975, 0.3315, 0.0137], ["Ga", 0.1669, 0.6645, 0.0543], ["Ga", 0.3376, 0.0045, 0.054], ["Ga", 0.1675, 0.1668, 0.0528], ["Ga", 0.333, 0.4987, 0.0531], ["Ga", 0.4999, 0.8336, 0.0525], ["Ga", 0.5008, 0.334, 0.0531], ["Ga", 0.6674, 0.6669, 0.0532], ["Ga", 0.8351, 0.0022, 0.0533], ["Ga", 0.6639, 0.1658, 0.0528], ["Ga", 0.8331, 0.4983, 0.0536], ["Ga", 0.9978, 0.8345, 0.0547], ["Ga", 0.9994, 0.3322, 0.0535], ["N", 0.0, 0.5, 0.0669], ["N", 0.1667, 0.8333, 0.0669], ["N", 0.0, 0.0, 0.0669], ["N", 0.1667, 0.3333, 0.0669], ["N", 0.3333, 0.6667, 0.0669], ["N", 0.3333, 0.1667, 0.0669], ["N", 0.5, 0.5, 0.0669], ["N", 0.6667, 0.8333, 0.0669], ["N", 0.5, 0.0, 0.0669], ["N", 0.6667, 0.3333, 0.0669], ["N", 0.8333, 0.6667, 0.0669], ["N", 0.8333, 0.1667, 0.0669], ["Ga", 0.0, 0.5, 0.1073], ["Ga", 0.1667, 0.8333, 0.1073], ["Ga", 0.0, 0.0, 0.1073], ["Ga", 0.1667, 0.3333, 0.1073], ["Ga", 0.3333, 0.6667, 0.1073], ["Ga", 0.3333, 0.1667, 0.1073], ["Ga", 0.5, 0.5, 0.1073], ["Ga", 0.6667, 0.8333, 0.1073], ["Ga", 0.5, 0.0, 0.1073], ["Ga", 0.6667, 0.3333, 0.1073], ["Ga", 0.8333, 0.6667, 0.1073], ["Ga", 0.8333, 0.1667, 0.1073], ["N", 0.1667, 0.6667, 0.1206], ["N", 0.3333, 1.0, 0.1206], ["N", 0.1667, 0.1667, 0.1206], ["N", 0.3333, 0.5, 0.1206], ["N", 0.5, 0.8333, 0.1206], ["N", 0.5, 0.3333, 0.1206], ["N", 0.6667, 0.6667, 0.1206], ["N", 0.8333, 1.0, 0.1206], ["N", 0.6667, 0.1667, 0.1206], ["N", 0.8333, 0.5, 0.1206], ["N", 0.0, 0.8333, 0.1206], ["N", 1.0, 0.3333, 0.1206], ["Ga", 0.1667, 0.6667, 0.161], ["Ga", 0.3333, 1.0, 0.161], ["Ga", 0.1667, 0.1667, 0.161], ["Ga", 0.3333, 0.5, 0.161], ["Ga", 0.5, 0.8333, 0.161], ["Ga", 0.5, 0.3333, 0.161], ["Ga", 0.6667, 0.6667, 0.161], ["Ga", 0.8333, 1.0, 0.161], ["Ga", 0.6667, 0.1667, 0.161], ["Ga", 0.8333, 0.5, 0.161], ["Ga", 0.0, 0.8333, 0.161], ["Ga", 1.0, 0.3333, 0.161], ["N", 0.0, 0.5, 0.1742], ["N", 0.1667, 0.8333, 0.1742], ["N", 0.0, 0.0, 0.1742], ["N", 0.1667, 0.3333, 0.1742], ["N", 0.3333, 0.6667, 0.1742], ["N", 0.3333, 0.1667, 0.1742], ["N", 0.5, 0.5, 0.1742], ["N", 0.6667, 0.8333, 0.1742], ["N", 0.5, 0.0, 0.1742], ["N", 0.6667, 0.3333, 0.1742], ["N", 0.8333, 0.6667, 0.1742], ["N", 0.8333, 0.1667, 0.1742], ["Ga", 0.0, 0.5, 0.2147], ["Ga", 0.1667, 0.8333, 0.2147], ["Ga", 0.0, 0.0, 0.2147], ["Ga", 0.1667, 0.3333, 0.2147], ["Ga", 0.3333, 0.6667, 0.2147], ["Ga", 0.3333, 0.1667, 0.2147], ["Ga", 0.5, 0.5, 0.2147], ["Ga", 0.6667, 0.8333, 0.2147], ["Ga", 0.5, 0.0, 0.2147], ["Ga", 0.6667, 0.3333, 0.2147], ["Ga", 0.8333, 0.6667, 0.2147], ["Ga", 0.8333, 0.1667, 0.2147], ["N", 0.1667, 0.6667, 0.2279], ["N", 0.3333, 1.0, 0.2279], ["N", 0.1667, 0.1667, 0.2279], ["N", 0.3333, 0.5, 0.2279], ["N", 0.5, 0.8333, 0.2279], ["N", 0.5, 0.3333, 0.2279], ["N", 0.6667, 0.6667, 0.2279], ["N", 0.8333, 1.0, 0.2279], ["N", 0.6667, 0.1667, 0.2279], ["N", 0.8333, 0.5, 0.2279], ["N", 0.0, 0.8333, 0.2279], ["N", 1.0, 0.3333, 0.2279], ["H", 0.3333, 1.0, 0.249], ["H", 0.1667, 0.1667, 0.249], ["H", 0.3333, 0.5, 0.249], ["H", 0.5, 0.8333, 0.249], ["H", 0.6667, 0.6667, 0.249], ["H", 0.6667, 0.1667, 0.249], ["H", 0.8333, 0.5, 0.249], ["H", 0.0, 0.8333, 0.249], ["H", 1.0, 0.3333, 0.249], ["O", 0.4639, 0.0441, 0.8176], ["La", 0.2013, 0.035, 0.731], ["La", 0.5863, 0.7395, 0.7522], ["Zn", 0.3155, 0.3391, 0.8757], ["La", 0.6255, 0.3695, 0.7558], ["O", 0.9218, 0.047, 0.6536], ["O", 0.4016, 0.5225, 0.7995], ["O", 0.8075, 0.0598, 0.8508], ["Zn", 0.959, 0.2541, 0.8399], ["O", 0.3968, 0.2634, 0.739], ["O", 0.6571, 0.4621, 0.7075], ["La", 0.905, 0.4447, 0.8007], ["Zn", 0.4869, 0.3845, 0.9442], ["O", 0.997, 0.4524, 0.8472], ["La", 0.8949, 0.4008, 0.7102], ["La", 0.9589, 0.6673, 0.8677], ["La", 0.7619, 0.2267, 0.6391], ["O", 0.922, 0.5719, 0.7492], ["O", 0.8554, 0.8795, 0.7427], ["Zn", 0.8733, 0.3787, 0.8816], ["O", 0.2068, 0.857, 0.8621], ["O", 0.018, 0.0023, 0.9602], ["O", 0.71, 0.8669, 0.9636], ["O", 0.2924, 0.7082, 0.9076], ["N", 0.0635, 0.0464, 0.8006], ["La", 0.9965, 0.8799, 0.6494], ["O", 0.8595, 0.6606, 0.6196], ["O", 0.7778, 0.1733, 0.9639], ["O", 0.4873, 0.2987, 0.9049], ["O", 0.7306, 0.8182, 0.8137], ["O", 0.8485, 0.2318, 0.9047], ["Zn", 0.6147, 0.4707, 0.8886], ["O", 0.6487, 0.3254, 0.6181], ["La", 0.8379, 0.6932, 0.7136], ["O", 0.9099, 0.6699, 0.9648], ["N", 0.366, 0.4027, 0.6749], ["O", 0.6743, 0.5991, 0.7684], ["O", 0.5274, 0.0473, 0.8864], ["Zn", 0.1989, 0.182, 0.9455], ["Zn", 0.1802, 0.1928, 0.8238], ["La", 0.5322, 0.2111, 0.8525], ["O", 0.0587, 0.4012, 0.7645], ["Zn", 0.197, 0.7997, 0.6943], ["La", 0.8806, 0.092, 0.9378], ["La", 0.6809, 0.7849, 0.8666], ["O", 0.7694, 0.7429, 0.671], ["O", 0.4836, 0.5058, 0.8622], ["O", 0.1759, 0.2463, 0.907], ["La", 0.1765, 0.6809, 0.7545], ["O", 0.024, 0.5024, 0.9625], ["N", 0.4273, 0.938, 0.9581], ["Zn", 0.8574, 0.4799, 0.9444], ["La", 0.6379, 0.9885, 0.812], ["O", 0.5393, 0.0174, 0.6171], ["O", 0.3048, 0.7592, 0.6627], ["La", 0.6729, 0.5112, 0.6496], ["N", 0.0107, 0.7117, 0.6824], ["N", 0.368, 0.1978, 0.9589], ["O", 0.6757, 0.3701, 0.9604], ["O", 0.6815, 0.8359, 0.6182], ["La", 0.8937, 0.1372, 0.7535], ["Zn", 0.4522, 0.36, 0.7031], ["La", 0.6902, 0.9004, 0.6617], ["La", 0.6172, 0.5465, 0.817], ["N", 0.712, 0.9017, 0.907], ["O", 0.8733, 0.1792, 0.7055], ["O", 0.946, 0.8885, 0.8606], ["O", 0.5893, 0.0779, 0.6723], ["O", 0.5746, 0.8112, 0.7065], ["O", 0.1635, 0.0362, 0.6828], ["Zn", 0.3356, 0.3357, 0.6364], ["La", 0.5533, 0.1532, 0.934], ["O", 0.1634, 0.3264, 0.8461], ["O", 0.1092, 0.4646, 0.6855], ["O", 0.1673, 0.8308, 0.6201], ["O", 0.3456, 0.591, 0.7381], ["O", 0.7326, 0.415, 0.8652], ["Zn", 0.9176, 0.9849, 0.8291], ["La", 0.1407, 0.4527, 0.9272], ["O", 0.1233, 0.2981, 0.9617], ["O", 0.1108, 0.1941, 0.732], ["O", 0.0534, 0.837, 0.914], ["O", 0.2076, 0.6871, 0.8024], ["La", 0.5013, 0.7752, 0.9369], ["O", 0.8248, 0.4121, 0.6652], ["La", 0.0657, 0.592, 0.6472], ["O", 0.891, 0.6446, 0.8195], ["La", 0.9131, 0.8026, 0.7829], ["O", 0.6387, 0.9571, 0.7643], ["O", 0.1721, 0.3335, 0.6204], ["O", 0.8449, 0.21, 0.8044], ["La", 0.1678, 0.763, 0.9411], ["O", 0.5589, 0.5775, 0.9454], ["La", 0.1395, 0.0233, 0.885], ["La", 0.3549, 0.6082, 0.6888], ["Zn", 0.713, 0.0564, 0.8862], ["O", 0.1405, 0.8651, 0.7687], ["La", 0.0874, 0.222, 0.6824], ["O", 0.644, 0.3641, 0.8048], ["O", 0.3068, 0.1773, 0.8511], ["O", 0.4703, 0.7903, 0.8496], ["O", 0.7607, 0.6554, 0.8919], ["La", 0.2557, 0.383, 0.761], ["La", 0.2863, 0.5753, 0.8333], ["La", 0.5652, 0.0213, 0.7192], ["O", 0.7246, 0.2417, 0.7434], ["La", 0.375, 0.0014, 0.6476], ["O", 0.9518, 0.4155, 0.6138], ["La", 0.2321, 0.9123, 0.8146], ["La", 0.8123, 0.7571, 0.9351], ["N", 0.3216, 0.8951, 0.7228], ["Zn", 0.3731, 0.8499, 0.8763], ["O", 0.9696, 0.5327, 0.9102], ["O", 0.2993, 0.6205, 0.9614], ["O", 0.3169, 0.1539, 0.6203], ["O", 0.5034, 0.4929, 0.6181]]}, "definitions": "The barrier for holes is the channel's valence edge less the insulator's, and that for electrons is the insulator's conduction edge less the channel's. By our own rule, the glass's valence edge passes over one filled level for every 20 anions, which in oxides usually puts it 0.2 to 0.7 eV under the highest, and with nitrogen can put it further. Its conduction edge passes over up to as many empty levels that are spread over fewer than ten atoms.", "run_times": ["r²SCAN and HSE06 on the channel's crystal (4 atoms): 11 s on 16 vCPUs (Intel Xeon).", "melt, quench and vibrations of the glass with PET-MAD, 6 runs (98 atoms): 1,803 to 2,011 s each on 4 vCPUs (AMD EPYC).", "r²SCAN relaxation of the glass in the DFT code, 6 runs (98 atoms): 229 to 930 s each on 16 vCPUs (AMD EPYC, Intel Xeon).", "levels of the glass in the DFT code, once with HSE06 and twice with dielectric-dependent PBE0, 6 runs (98 atoms): 443 to 724 s each on 16 vCPUs (AMD EPYC, Intel Xeon).", "melt and quench of the insulator on the channel with PET-MAD, 10 runs (284 atoms): 761 to 2,189 s each on 16 vCPUs (AMD EPYC, Intel Xeon).", "r²SCAN relaxation of the stack in the DFT code, 10 runs (374 atoms): 537 to 1,206 s each on 16 vCPUs (AMD EPYC, Intel Xeon)."]}